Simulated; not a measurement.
{"formula": "Ag8SiS6", "space_group": "Pna2_1", "property": "an insulator's optical gap, which is its quasiparticle gap less the exciton's binding", "method": {"name": "G₀W₀ with the Wannier–Mott model, starting from the crystal as relaxed in r²SCAN", "program": "dft", "as_run": ["Optical gap by G₀W₀, with the Wannier–Mott model in place of the Bethe–Salpeter equation, in the DFT code, from r²SCAN's states on its structure from r²SCAN. Spin–orbit coupling, phonons and the ions' screening are left out."], "by_quantity": ["optical gap: G₀W₀ and the Wannier–Mott model, for the lowest exciton, which may be dark or indirect; with the binding by the Wannier–Mott model"], "in_general": "The lowest singlet exciton's binding energy is taken off G₀W₀'s gap from r²SCAN. Spin–orbit coupling, phonons and the ions' screening are left out. The result missed 45 measured optical gaps above 3 eV by 0.4 eV on average, against HSE06's 0.8. It averaged 0.3 eV too low above 5 eV. Those tests extrapolated the basis, where this calculation takes the DFT code's correction for it, and their errors needn't hold where compact d or f levels form a band edge. The DFT code calculates the quasiparticle levels and solves the equation. Our own scripts extrapolate both in k-points, apply the DFT code's correction for the incomplete basis, subtract the binding from the gap, and use the Wannier–Mott formula for an exciton that is too wide.", "caveats": ["No parameter was fitted to measurement, but r²SCAN is G₀W₀'s usual start here because it came nearest to measured gaps in tests, which may have included this crystal."]}, "notes": ["Optical gap by G₀W₀, with the Wannier–Mott model in place of the Bethe–Salpeter equation, in the DFT code, from r²SCAN's states on its structure from r²SCAN. Spin–orbit coupling, phonons and the ions' screening are left out."], "caution": "Some of these results are doubtful; see the notes after them.", "values": {"optical_gap_by_G₀W₀_and_the_Wannier–Mott_model_in_eV": "1.78 (with the binding by the Wannier–Mott model)", "energy_of_the_lowest_direct_exciton_by_G₀W₀_and_the_Wannier–Mott_model_in_eV": 1.78, "excess_of_the_least_direct_gap_over_the_band_gap_by_G₀W₀_before_the_exciton_in_eV": 0, "binding_energy_of_the_exciton_that_the_optical_gap_counts_in_eV": "0.04 (by the Wannier–Mott model)", "band_gap_by_G₀W₀_before_the_exciton_in_eV": 1.82, "is_found_to_have_a_dark_or_weak_lowest_exciton_with_no_bright_line_within_0.4_eV_(counted_as_no_if_its_brightness_isn't_calculated)": false}, "structure": {"cell": {"a": 15.084, "b": 7.463, "c": 10.571}, "sites": [["Ag", "4a", 0.0125, 0.0155, 0], ["Ag", "4a", 0.0611, 0.2333, 0.2249], ["Ag", "4a", 0.0684, 0.5717, 0.9063], ["Ag", "4a", 0.0888, 0.607, 0.5813], ["Ag", "4a", 0.1325, 0.2682, 0.7569], ["Ag", "4a", 0.2243, 1.0028, 0.9708], ["Ag", "4a", 0.2308, 0.8765, 0.5767], ["Ag", "4a", 0.2404, 0.6299, 0.7915], ["Si", "4a", 0.1233, 0.732, 0.2378], ["S", "4a", 0.0075, 0.7275, 0.1214], ["S", "4a", 0.1137, 0.8259, 0.7559], ["S", "4a", 0.1214, 0.502, 0.3589], ["S", "4a", 0.1204, 0.269, -0.0058], ["S", "4a", 0.1275, 0.9642, 0.3579], ["S", "4a", 0.236, 0.728, 0.1166]], "relaxed_in": "r²SCAN", "starting_structure": "a measured one from the Crystallography Open Database"}, "notes_on_the_results": {"notes": ["Band gap by G₀W₀: 1.82 eV, direct, at Γ.", "The bands' curvature at r²SCAN's least direct gap suggests an exciton with a radius of 22 Å, too wide for the equation's k-meshes, so the equation wasn't tried. The Wannier–Mott model stands in, with r²SCAN's masses and an electronic permittivity of 7.73 by perturbation theory. It gives a binding energy of 0.04 eV. The exciton's brightness isn't calculated.", "Optical gap: 1.78 eV, with a numerical error of about 0.26 eV. That error's share from the basis isn't measured for this crystal, but is taken as 40% of G₀W₀'s correction for it, and at least 0.25 eV.", "The compact d levels of Ag converge very slowly with the basis in GW, so where they form a band edge, the gap rests on the DFT code's correction for that basis, and may be off by a few tenths of an eV."], "on_the_method": {"caveats": ["The bands' curvature at r²SCAN's least direct gap suggests an exciton with a radius of 22 Å, too wide for the equation's k-meshes, so the equation wasn't tried. The Wannier–Mott model stands in, with r²SCAN's masses and an electronic permittivity of 7.73 by perturbation theory. It gives a binding energy of 0.04 eV.", "The compact d levels of Ag converge very slowly with the basis in GW, so where they form a band edge, the gap rests on the DFT code's correction for that basis, and may be off by a few tenths of an eV."], "uncertainty_of_the_calculation": {"optical gap": "0.26 eV"}}}, "run_times": {"this_calculation": ["G₀W₀@r²SCAN quasiparticle energies with their ground state (60 atoms, 2 k-points, 3,086 bands, 100 eV screening cutoff): 2.6 min on 16 vCPUs (AMD EPYC).", "G₀W₀@r²SCAN quasiparticle energies with their ground state (60 atoms, 4 k-points, 3,086 bands, 100 eV screening cutoff): 3.4 min on 60 vCPUs (AMD EPYC).", "G₀W₀@r²SCAN quasiparticle energies without the basis correction, with their ground state (60 atoms, 4 k-points, 3,086 bands, 100 eV screening cutoff): 5.0 min on 16 vCPUs (Intel Xeon).", "G₀W₀@r²SCAN quasiparticle energies with the basis correction, with their ground state (60 atoms, 4 k-points, 1,899 bands, 101 eV screening cutoff): 4.3 min on 16 vCPUs (Intel Xeon).", "r²SCAN single point with band energies (60 atoms, 36 k-points, bands at 53 k-points): 3.0 min on 16 vCPUs (AMD EPYC).", "r²SCAN DFPT permittivity and Born charges with their ground state (60 atoms, 54 k-points, 192-point k-mesh for the field's response in a reduced basis): 39 min on 32 vCPUs (AMD EPYC).", "Together these used 28 vCPU-hours."]}}